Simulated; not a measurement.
{"formula": "KY(TeO3)2", "space_group": "Pnma", "property": "dielectric response", "method": {"name": "r²SCAN perturbation theory, at 0 K", "program": "dft", "known_error": "In our tests against measurements, in r²SCAN, electronic permittivities of main-group and closed-shell compounds were typically 4% too high (65 crystals), and static ones under 20 were 4% off (85, mostly measured at room temperature)."}, "notes": ["The indices and the reflectance, at normal incidence, hold well below the gap and above the vibrations, and the polarisability is by Clausius and Mossotti's relation. A single permittivity is a mean over directions, and the single index and the reflectance follow from the mean electronic permittivity. The principal indices are listed lowest first, and the birefringence is their spread.", "Tensors have x along a and y in the plane of a and b, and a Born tensor is that of the atom at its site's listed position, with a row for each direction of the field. An element's sites are numbered in the structure's order.", "The listed frequencies are harmonic, at Γ and transverse, with each degenerate set given once. Stability away from Γ wasn't calculated.", "The values leave out spin–orbit coupling.", "The remaining notes are on the crystal's structure and ground state.", "The gap in r²SCAN is typically 20 to 30% too narrow, by our tests."], "structure": {"cell": {"a": 13.617, "b": 6.013, "c": 8.601}, "sites": [["K", "4c", 0.1277, 0.25, 0.002], ["Y", "4c", 0.4086, 0.25, 0.7882], ["Te", "4c", 0.1975, 0.25, 0.5055], ["Te", "4c", 0.4205, 0.25, 0.2205], ["O", "4c", 0.3318, 0.25, 0.5534], ["O", "4c", 0.4791, 0.25, 0.0242], ["O", "8d", 0.0099, 0.5135, 0.8065], ["O", "8d", 0.2012, 0.0106, 0.368]], "relaxed_in": "r²SCAN", "starting_structure": "a measured one from the Crystallography Open Database"}, "values": {"static_permittivity": 9.43, "electronic_permittivity": 3.34, "ionic_permittivity": 6.09, "refractive_index": 1.83, "principal_refractive_indices": [1.798, 1.803, 1.878], "birefringence": 0.08, "reflectance_below_the_gap": 0.086, "electronic_polarisability_Å3_per_formula_unit": 18.4, "static_permittivity_tensor": [[7.87, 0, 0], [0, 11.0, 0], [0, 0, 9.37]], "electronic_permittivity_tensor": [[3.23, 0, 0], [0, 3.53, 0], [0, 0, 3.25]], "born_charges_e": [{"site": "K", "mean": 1.26, "tensor": [[1.21, 0, 0], [0, 1.24, 0], [0, 0, 1.31]]}, {"site": "Y", "mean": 4.25, "tensor": [[3.86, 0, 0.36], [0, 4.82, 0], [0.44, 0, 4.07]]}, {"site": "Te1", "mean": 2.84, "tensor": [[3.42, 0, 0.55], [0, 2.99, 0], [0.8, 0, 2.09]]}, {"site": "Te2", "mean": 2.84, "tensor": [[2.14, 0, -0.27], [0, 3.18, 0], [-0.41, 0, 3.21]]}, {"site": "O1", "mean": -2.04, "tensor": [[-2.76, 0, -0.51], [0, -1.06, 0], [-1.09, 0, -2.31]]}, {"site": "O2", "mean": -1.83, "tensor": [[-1.68, 0, -0.09], [0, -1.01, 0], [0.45, 0, -2.78]]}, {"site": "O3", "mean": -1.84, "tensor": [[-1.65, -0.62, -0.07], [-1.17, -2.54, 0.17], [0.23, 0.27, -1.32]]}, {"site": "O4", "mean": -1.82, "tensor": [[-1.45, -0.6, -0.2], [-0.45, -2.54, -1.08], [-0.03, -0.61, -1.48]]}], "infrared_active_frequencies_cm-1": [51, 51, 63, 69, 73, 81, 100, 106, 109, 111, 115, 122, 128, 140, 156, 166, 168, 188, 192, 195, 231, 256, 256, 267, 271, 310, 321, 321, 341, 344, 350, 378, 411, 430, 438, 690, 691, 692, 703, 718, 751, 788, 798, 805, 807], "permittivity_that_each_adds": [0.03, 0.39, 0.64, 0.25, 0.06, 0.01, 0.02, 0.3, 0.23, 0.01, 0.21, 0.06, 0.04, 0.18, 0.43, 0.16, 0.08, 0.0, 0.25, 0.15, 0.53, 0.0, 0.15, 0.31, 0.11, 0.05, 0.01, 0.1, 0.06, 0.09, 0.01, 0.36, 0.11, 0.0, 0.01, 0.13, 0.08, 0.35, 0.01, 0.02, 0.04, 0.01, 0.02, 0.0, 0.01], "other_optical_frequencies_cm-1": [32, 43, 45, 51, 53, 58, 59, 65, 67, 78, 80, 89, 92, 95, 95, 97, 100, 103, 112, 113, 114, 119, 120, 128, 131, 131, 138, 142, 156, 157, 164, 178, 183, 185, 191, 194, 215, 224, 247, 260, 273, 274, 281, 287, 301, 315, 323, 338, 343, 350, 356, 356, 362, 362, 383, 407, 424, 433, 691, 692, 694, 698, 706, 706, 707, 710, 712, 746, 770, 784, 807, 811], "highest_polar_longitudinal_frequency_cm-1": 821}, "ground_state": {"method": "r²SCAN", "program": "dft", "energy_above_hull_meV_per_atom": 0, "magnetic_order": "none"}, "notes_on_the_results": {"notes": ["Of the 6.09 that the ions add to the mean permittivity, 0.64 comes from the vibration at 63 cm⁻¹ (kinetic energy 70% Te and 25% O) and 0.53 from that at 231 cm⁻¹ (50% O and 42% Y). The lowest vibration that adds 0.1 or more is at 51 cm⁻¹ (91% O), and adds 0.39. The polar vibrations' mean frequency, weighted by what each adds and taken over inverse squares, is 108 cm⁻¹.", "The lowest optical vibration's kinetic energy is 68% Te and 20% O, and the highest one's 93% O.", "The structure's symmetry forbids piezoelectricity."]}, "run_times": {"this_property": ["r²SCAN DFPT Γ-point phonons, permittivity and Born charges with their ground state (40 atoms, 18 k-points, further k-points of its own for the field's response): 3.6 min on 16 vCPUs (Intel Xeon)."]}}